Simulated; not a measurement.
{"formula": "Li3PrSe3", "space_group": "R-3", "property": "Bader charges", "method": {"name": "r²SCAN, with Bader's analysis of the density", "program": "our DFT code", "known_error": "In our tests on ten compounds of lanthanides with 4f in the core, our DFT code's charge on the lanthanide was 0.03 to 0.08 e higher than VASP's, and no other element's differed by more."}, "notes": ["A Bader charge is not an oxidation state: in a salt it's usually smaller, and in an alloy it also counts how the atoms share the space.", "Our own script averages the atoms' charges, and gives any maximum of the density on a bond between two like atoms of a non-metal or metalloid to those atoms.", "The remaining notes are on the crystal's structure and ground state.", "Pr is calculated as trivalent, with its 4f electrons held in the core, so their moment and levels are left out. Its PAW file is pslibrary's, regenerated with an added f projector that was set by agreement with VASP.", "The gap in r²SCAN is usually too narrow, but the 4f levels that are left out, above all Pr's and Tb's, can really lie inside a wide gap, and make the real one narrower still."], "values": {"mean_charges_e": {"Li": 0.88, "Pr": 1.9, "Se": -1.52}, "mean_basin_volumes_Å3": {"Li": 3.9, "Pr": 20.6, "Se": 44.0}}, "structure": {"cell": {"a": 7.431, "c": 20.785}, "sites": [["Li", "18f", 0.0085, 0.3111, 0.1228], ["Pr", "6c", 0, 0, 0.3338], ["Se", "18f", 0.0034, 0.3588, 0.9144]], "relaxed_in": "r²SCAN", "starting_structure": "a calculated one from the Alexandria database"}, "ground_state": {"method": "r²SCAN", "program": "our DFT code", "energy_above_hull_meV_per_atom": 19, "magnetic_order_without_4f_moments": "none"}, "run_times": {"this_property": ["Our DFT code, r²SCAN single point with Bader charges (14 atoms, 5×5×5 k-mesh): 12 s on 4 vCPUs (AMD EPYC)."]}}